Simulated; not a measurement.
{"formula": "Ti3Mn8Ga", "space_group": "Cm", "property": "magnetic ground state among collinear orders", "method": {"name": "r²SCAN", "program": "dft", "known_error": "On metals of V to Ni other than oxides and halides in our tests, it told rightly whether a magnet has a net moment or is an antiferromagnet in 82 of 96, made strong magnets' net moments 14% too large on average, and gave moments to 13 of 22 that have no magnetic order. Its competing phases and elements may have used any of our builds. Put on one zero, their energies agreed within 0.13 meV per atom in nine of ten, but about one magnetic run in fifty ended in another state."}, "notes": ["The moments are spins alone, and a site's is that within a sphere whose radius is about 0.4 of its atom's shortest bond.", "A label such as Ti2 counts that element's sites, in the structure's order.", "Plain r²SCAN's moments in the antiferromagnetic metals that we tested were about right where the measured ones are large, but 1 to 2 μB too high where those are about 2 μB or less. Plain r²SCAN also gives moments, small or large, to many metals that have no magnetic order."], "caution": "Some of these results are doubtful; see the notes after them.", "structure": {"cell": {"a": 8.49, "b": 5.06, "c": 7.862, "beta": 90.36}, "sites": [["Ti", "2a", 0, 0, 0], ["Ti", "2a", 0.0047, 0, 0.6445], ["Ti", "2a", 0.3145, 0, 0.1488], ["Mn", "2a", 0.484, 0, 0.8238], ["Mn", "2a", 0.6551, 0, 0.0722], ["Mn", "2a", 0.6627, 0, 0.5739], ["Mn", "2a", 0.8356, 0, 0.3185], ["Mn", "4b", 0.0742, 0.2441, 0.3251], ["Mn", "4b", 0.2466, 0.2457, 0.8279], ["Ga", "2a", 0.3235, 0, 0.5114]], "relaxed_in": "r²SCAN", "starting_structure": "a calculated one, made by putting other elements into a structure from the Materials Project or the Crystallography Open Database and relaxing it with the learned potential PET-OMat"}, "values": {"magnetic_order": "antiferromagnetic", "kind_of_order_is_decided_in_this_method": true, "net_moment_μB_per_formula_unit": 0.0, "site_moments_μB": {"Ti2": [0.66, -0.66], "Ti1": [0.33, -0.33], "Ti3": [0.63, -0.63], "Mn2": [2.7, -2.7], "Mn3": [2.94, -2.94], "Mn6": [2.8, -2.8], "Mn1": [2.83, -2.83], "Mn5": [2.85, -2.85], "Mn4": [2.95, -2.95]}, "list_of_orders": [{"order": "the ground state's order (spins opposed in 2/3 of the Mn–Mn pairs at 2.39 Å, all at 2.47 Å and 7/12 of the Mn–Ti pairs at 2.88 Å)", "energy_meV_per_magnetic_atom": -235}, {"order": "spins opposed in 2/3 of the Mn–Mn pairs at 2.39 Å and 2/3 at 2.47 Å (0.1 μB on Ti)", "energy_meV_per_magnetic_atom": -179}, {"order": "spins opposed in 2/3 of the Mn–Mn pairs at 2.39 Å, 2/3 at 2.47 Å and 64% of the Mn–Ti pairs at 2.88 Å", "energy_meV_per_magnetic_atom": -170}, {"order": "Mn opposed to Ti (spins opposed in none of the Mn–Mn pairs at 2.39 Å, none at 2.47 Å and all of the Mn–Ti pairs at 2.88 Å) (1.3 μB on Ti)", "energy_meV_per_magnetic_atom": 0}]}, "ground_state": {"method": "r²SCAN", "program": "dft", "energy_above_hull_meV_per_atom": 50}, "notes_on_the_results": {"notes": ["By their coarse meshes of k-points, the list's energies can be several meV off.", "The crystal's relaxation began in space group P3m1 with 12 atoms in the primitive cell, and didn't keep that symmetry.", "Spins are opposed in all of the Mn1–Mn6 pairs at 2.37 Å and in all of the Mn4–Mn5 pairs at 2.37 Å.", "This is the lowest state found from 69 collinear starts. The list's distances and energies, per Mn, are from rougher runs with fewer k-points, on one structure from earlier in the search, far from the final one. With the two compared states relaxed and with the full k-points, this state lies 165 meV per Mn below the state whose large Mn spins are parallel. The list leaves out further states, from −168 up.", "In the relaxed state with parallel spins, an ion's moment is under half of its size here, so that difference isn't a coupling of the spins."]}}